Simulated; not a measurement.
{"formula": "Hf2Ta5Fe6", "space_group": "R-3m", "property": "Bader charges", "method": {"name": "r²SCAN, with Bader's analysis of the density", "program": "our DFT code", "known_error": "In our tests on over 100 crystals, our DFT code's and VASP's mean charges of an element differed by 0.01 e in the median, and by about 0.3 e at most, in perchlorates, where our DFT code's match a calculation with all the electrons."}, "notes": ["Sites are numbered by element in the order of the structure's list, and are given only where an element's atoms differ by 0.05 e or more.", "A Bader charge is not an oxidation state: in a salt it's usually smaller, and in an alloy it also counts how the atoms share the space.", "Our own script averages the atoms' charges, and gives any maximum of the density on a bond between two like atoms of a non-metal or metalloid to those atoms.", "Electrons between the atoms, as in an electride, count as an atom's unless the density has a maximum there.", "The values leave out spin–orbit coupling.", "The remaining notes are on the crystal's structure and ground state.", "r²SCAN puts the magnetic metals Cr, Fe and Co too low in energy beside many of their compounds, so one that has been made can seem unstable, most of all where that element is among its competing phases.", "r²SCAN can give a metal moments that are too large, or that the real one lacks, and can choose the wrong order."], "structure": {"cell": {"a": 4.979, "c": 27.676}, "sites": [["Hf", "6c", 0, 0, 0.3519], ["Ta", "3a", 0, 0, 0], ["Ta", "6c", 0, 0, 0.1672], ["Ta", "6c", 0, 0, 0.4543], ["Fe", "18h", 0.164, 0.836, 0.7445]], "relaxed_in": "r²SCAN", "starting_structure": "a calculated one, made by putting other elements into a structure from the Materials Project or the Crystallography Open Database and relaxing it with the learned potential PET-OMat"}, "values": {"mean_charges_e": {"Hf": 1.2, "Ta": 0.32, "Fe": -0.66}, "charges_of_unlike_sites_e": {"Ta1": -0.29, "Ta2": 0.49, "Ta3": 0.44}, "mean_basin_volumes_Å3": {"Hf": 14.3, "Ta": 16.9, "Fe": 14.2}}, "ground_state": {"method": "r²SCAN", "program": "our DFT code", "energy_above_hull_meV_per_atom": 55, "magnetic_order": "antiferromagnetic"}, "run_times": {"this_property": ["Our DFT code, r²SCAN single point with Bader charges (26 atoms, 256 k-points, spin-polarised): 90 s on 16 vCPUs (AMD EPYC)."]}}